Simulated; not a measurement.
{"formula": "Ta3V2W4", "space_group": "P-3m1", "property": "Bader charges", "method": {"name": "r²SCAN, with Bader's analysis of the density", "program": "our DFT code", "known_error": "In our tests on over 100 crystals, our DFT code's and VASP's mean charges of an element differed by 0.01 e in the median, and by about 0.3 e at most, in perchlorates, where our DFT code's match a calculation with all the electrons."}, "notes": ["Sites are numbered by element in the order of the structure's list, and are given only where an element's atoms differ by 0.05 e or more.", "A Bader charge is not an oxidation state: in a salt it's usually smaller, and in an alloy it also counts how the atoms share the space.", "Our own script averages the atoms' charges, and gives any maximum of the density on a bond between two like atoms of a non-metal or metalloid to those atoms.", "Electrons between the atoms, as in an electride, count as an atom's unless the density has a maximum there.", "The values leave out spin–orbit coupling."], "structure": {"cell": {"a": 4.498, "c": 8.188}, "sites": [["Ta", "1a", 0, 0, 0], ["Ta", "2d", "1/3", "2/3", 0.4393], ["V", "2d", "1/3", "2/3", 0.7839], ["W", "2c", 0, 0, 0.333], ["W", "2d", "1/3", "2/3", 0.1098]], "relaxed_in": "r²SCAN", "starting_structure": "a calculated one from the Alexandria database"}, "values": {"mean_charges_e": {"Ta": 0.42, "V": 0.82, "W": -0.72}, "charges_of_unlike_sites_e": {"Ta1": 0.53, "Ta2": 0.36}, "mean_basin_volumes_Å3": {"Ta": 15.4, "V": 10.6, "W": 19.0}}, "ground_state": {"method": "r²SCAN", "program": "our DFT code", "energy_above_hull_meV_per_atom": 109, "magnetic_order": "none"}, "run_times": {"this_property": ["Our DFT code, r²SCAN single point with Bader charges (9 atoms, 726 k-points): 71 s on 4 vCPUs (Intel Xeon)."]}}